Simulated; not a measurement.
{"formula": "BeI2", "space_group": "Ibam", "property": "point defect", "of": {"defect": "Fe on Be's site"}, "method": {"name": "HSE06 supercell at one k-point, with the atoms held where r²SCAN+rVV10 left them after a search in PBEsol, and corrected for its size", "program": "VASP 6.6.1, with our DFT code for the band gap and the permittivities, and pydefect 0.10.1 for the correction", "known_error": "Twelve levels of V to Ni in five semiconductors, none an oxide or halide, lay 0.2 eV too near the valence band on average and up to 0.75."}, "notes": ["Charges from +4 to −2 were calculated, in a supercell of 48 atoms whose images lie 12.0 Å apart. There, at one mean-value k-point, away from Γ, VASP relaxed 37 defect structures with PBEsol, and then, with r²SCAN+rVV10, the best at each charge that the defect held. A relaxation stops, often at its first step in the second functional, once it is predicted to gain under 4 meV more in the first or 8 meV in the second, and that gain is counted. One that runs out of steps may have up to 50 meV left. The size correction (after Kumagai and Oba) uses a static permittivity of 4.0 to 6.1 by axis.", "Where Fe has a partly filled d or f shell, its levels are less sure, since its structures and spins come from semilocal functionals, and a hybrid too can misplace such a shell.", "An electron that might trap itself beside it wasn't sought. Only the nearest neighbours are listed, so longer bonds may be left out.", "The remaining notes are on the crystal's structure and ground state.", "A real form can lie above another if it is made at high pressure or temperature. DFT can also misrank two forms, as r²SCAN puts rutile above anatase, and hcp Co above bcc.", "The gap of a halide in r²SCAN+rVV10 is typically 25 to 35% too narrow, by our tests.", "With spin–orbit coupling a gap in r²SCAN+rVV10 is usually too narrow, so it needn't be nearer the real one than the gap without."], "caution": "Some of these results are doubtful; see the notes after them.", "structure": {"cell": {"a": 5.985, "b": 11.329, "c": 6.01}, "sites": [["Be", "4a", 0, 0, 0.25], ["I", "8j", 0.224, 0.1186, 0]], "relaxed_in": "r²SCAN+rVV10", "starting_structure": "a measured one from the Crystallography Open Database"}, "values": {"host_band_gap_eV": 4.78, "stable_charges": [1, 0, -1], "transition_levels": [{"charges": "+1/0", "above_valence_band_eV": 0.31, "below_conduction_band_eV": 4.47}, {"charges": "0/-1", "above_valence_band_eV": 3.48, "below_conduction_band_eV": 1.3}]}, "ground_state": {"method": "r²SCAN+rVV10", "program": "our DFT code", "energy_above_hull_meV_per_atom": 13, "magnetic_order": "none"}, "notes_on_the_results": {"notes": ["VASP then ran HSE06 on three of the defect's structures and on the perfect cell, with the atoms held. Those are the states that were stable in r²SCAN or might become so, with any other spin that lay lowest in PBEsol but that neither of the two could hold, and the hybrid hasn't tested any other charge. The valence-band top is the perfect cell's highest level, moved by r²SCAN's step from its k-point to the true top, and the gap of 4.8 eV is HSE06's by our DFT code. These values leave out spin–orbit coupling, which narrows the ground state's gap by 0.34 eV.", "As the Fermi level rises through the gap, the defect's charge goes from +1 to 0, then −1. (+1/0) lies 0.31 eV above the valence-band top and 4.47 eV below the conduction-band bottom. (0/−1) lies 3.48 eV above the valence-band top and 1.30 eV below the conduction-band bottom.", "Counting from the valence-band top, the study from r²SCAN+rVV10's energies, in the same gap, has (+1/0) at 0.88 eV; (0/−1) at 3.31 eV.", "At a charge of 0, with four unpaired electrons and 95% of the atoms' spin on one Fe, it has 4 I at 2.63 Å and 2 Be at 3.01 Å, where Be had 4 I at 2.42 Å and 2 Be at 3.01 Å. At a charge of −1, with three unpaired electrons and 97% of the atoms' spin on one Fe, it has 1 Be at 2.33 Å and 4 I at 2.57 to 2.81 Å, where Be had 4 I at 2.42 Å, and lies 0.4 Å off the site. At a charge of +1, with five unpaired electrons and 84% of the atoms' spin on one Fe, it has 4 I at 2.55 Å and 2 Be at 3.08 Å, where Be had 4 I at 2.42 Å and 2 Be at 3.01 Å.", "HSE06 often makes so wide a gap too narrow, by a few tenths of an eV or, in the widest, by over 2 eV, so levels may lie further from one edge or both than is given, and one just inside the true gap may be missed.", "The remaining notes are on the crystal's structure and ground state.", "The crystal lies 13 meV per atom above another structure of this formula, a measured one (COD 1526855) in space group I4_1/acd."]}, "run_times": {"this_property": ["Our DFT code, r²SCAN single point, 2 runs (6 atoms): 6 s (48 k-points) and 10 s (200 k-points) on 4 vCPUs (AMD EPYC).", "Our DFT code, r²SCAN single point with band energies, 3 runs (6 atoms, 48 k-points): from 6 s (bands at 11 k-points) to 11 s (bands at 77 k-points) on 4 vCPUs (AMD EPYC), summing to 24 s.", "Our DFT code, HSE06 single point with band energies (6 atoms, 32 k-points, bands at 4 k-points): 47 s on 16 vCPUs (Intel Xeon).", "Our DFT code, r²SCAN single point with band energies (6 atoms, 5×5×5 k-mesh, bands at 4 k-points): 6 s on 4 vCPUs (Intel Xeon).", "Our DFT code, r²SCAN DFPT Γ-point phonons, permittivity and Born charges with their ground state (6 atoms, 48 k-points, further k-points of its own for the field's response): 17 s on 16 vCPUs (Intel Xeon).", "pydefect, finite-size charge corrections, 39 runs: 1 to 4 s each on 4 vCPUs, summing to 95 s.", "Its runs, timed or not, include those on the perfect crystal, and the semilocal search for the defect's structures."]}}